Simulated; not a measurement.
{"formula": "Sr6Au2Ga", "space_group": "Fmmm", "property": "electric field gradients and quadrupole couplings", "method": {"name": "r²SCAN+rVV10", "program": "dft", "known_error": "In our tests on 74 crystals, 83 quadrupole couplings of various elements lay typically 10% from the measured ones, and within 25% four times in five, though small ones can be far off."}, "notes": ["The gradients are for atoms at rest. Vzz is the tensor's principal value of largest size. A coupling is the size of eQVzz/h, for the isotope's tabulated quadrupole moment Q (Stone, IAEA, INDC(NDS)-0833, 2021). A site's number counts its element's sites in the structure's order. The gradients are calculated with harder PAW data than usual, which can change the gradients at elements other than Au by about a tenth.", "Spin–orbit coupling is left out, which can move the gradients at and beside Au. In our tests it moved some heavy elements' by next to nothing, and Bi's in Bi₂Se₃ by over half."], "caution": "Some of these results are doubtful; see the notes after them.", "structure": {"cell": {"a": 5.474, "b": 14.294, "c": 16.458}, "sites": [["Sr", "8h", 0, 0.37, 0], ["Sr", "16m", 0, 0.1261, 0.1688], ["Au", "8i", 0, 0, 0.3387], ["Ga", "4a", 0, 0, 0]], "relaxed_in": "r²SCAN+rVV10", "starting_structure": "a calculated one from the Alexandria database"}, "values": {"sites": {"Sr1": {"Vzz_1e21_V_per_m2": -1.26, "asymmetry": 0.15, "isotope": "87Sr", "quadrupole_coupling_size_MHz": 9.31, "highest_NQR_line_MHz": 1.55}, "Sr2": {"Vzz_1e21_V_per_m2": -1.0, "asymmetry": 0.81, "isotope": "87Sr", "quadrupole_coupling_size_MHz": 7.39, "highest_NQR_line_MHz": 1.16}, "Ga": {"Vzz_1e21_V_per_m2": 1.1, "asymmetry": 0.4, "isotope": "69Ga", "quadrupole_coupling_size_MHz": 4.55, "highest_NQR_line_MHz": 2.34}}}, "ground_state": {"method": "r²SCAN+rVV10", "program": "dft", "energy_above_hull_meV_per_atom": 43, "magnetic_order": "none"}, "notes_on_the_results": {"notes": ["By Löwdin's projections, Au's d orbitals hold 9.68 electrons, and dxy + dx²−y² − (dxz + dyz)/2 − dz² is 0.00, with z along the axis of Vzz. These counts move charge from anions to cations, so they compare only between sites with like neighbours, and to about 0.03 electron. A positive imbalance makes Vzz more positive, but uneven p orbitals, which aren't counted, often outweigh it.", "At Sr1, Sr2 and Ga, a coarser mesh of k-points may change the gradient by up to a quarter, or by 0.04 × 10²¹ V/m² where it is small.", "Where the asymmetry is near 1, Vzz's sign and axis say little."]}, "run_times": {"this_property": ["r²SCAN+rVV10 single point with electric field gradients, 2 runs (9 atoms, 800 eV cutoff): 63 s (648 k-points) and 2.4 min (1,296 k-points) on 16 vCPUs (Intel Xeon).", "r²SCAN+rVV10 single point (9 atoms, 324 k-points): 27 s on 16 vCPUs (Intel Xeon).", "Together these used 63 vCPU-minutes."]}}